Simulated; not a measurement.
{"formula": "VFeRuSi", "space_group": "F-43m", "property": "Mössbauer parameters", "of": {"nucleus": "99Ru"}, "method": {"name": "r²SCAN", "program": "dft", "known_error": "In our tests its isomer shifts missed 11 measured ones by 0.06 mm/s on average, of a range of 1.9."}, "notes": ["The parameters are for atoms at rest. Velocities are for the γ ray of 89.4 keV. The coupling is eQVzz, for the excited level's tabulated quadrupole moment Q of +231 mb (Stone, IAEA, INDC(NDS)-0833, 2021).", "The hyperfine field rests on the calculated magnetic order, leaves out its orbital and dipolar parts, which can be as large, and isn't given as a value. In our tests on two oxides, with parallel spins, it was 0.9 and 2.9 times the measured one.", "The isomer shift is against Ru metal, from the density at the nucleus by a straight line that is fitted to the measured shifts of 11 sites. Four of those are complex ions, which we calculated in salts of our own choice. We haven't compared this nucleus's calculated couplings with measured ones.", "The gradients are those of the magnetic state, whose order, uneven filling of the orbitals or slight distortion can give a site a gradient or an asymmetry that the structure's symmetry forbids.", "The remaining notes are on the crystal's structure and ground state.", "r²SCAN puts the magnetic metals Cr, Fe and Co too low in energy beside many of their compounds, so one that has been made can seem unstable, most of all where that element is among its competing phases.", "r²SCAN can give a metal moments that are too large, or that the real one lacks, and can choose the wrong order."], "caution": "The crystal's structure or ground state is in some doubt; see the notes after the results.", "structure": {"cell": {"a": 5.797}, "sites": [["V", "4a", 0, 0, 0], ["Fe", "4c", 0.25, 0.25, 0.25], ["Ru", "4d", 0.75, 0.75, 0.75], ["Si", "4b", 0.5, 0.5, 0.5]], "relaxed_in": "r²SCAN", "starting_structure": "a calculated one from the Open Quantum Materials Database"}, "values": {"sites": {"Ru": {"isomer_shift_mm_per_s": -0.13, "quadrupole_coupling_mm_per_s": -0.02, "Vzz_1e21_V_per_m2": -0.25, "asymmetry": 0, "Vzz_axis": "along ⟨100⟩", "contact_hyperfine_field_T": null}}}, "ground_state": {"method": "r²SCAN", "program": "dft", "energy_above_hull_meV_per_atom": 38, "magnetic_order": "antiferromagnetic"}, "notes_on_the_results": {"notes": ["At Ru the calculation gives a contact hyperfine field of size 14.6 T.", "By Löwdin's projections, Ru's d orbitals hold 7.52 electrons, and dxy + dx²−y² − (dxz + dyz)/2 − dz² is −0.01, with z along the axis of Vzz. These counts move charge from anions to cations, so they compare only between sites with like neighbours, and to about 0.03 electron. A positive imbalance makes Vzz more positive, but uneven p orbitals, which aren't counted, often outweigh it.", "The structure's symmetry would allow no gradient at Ru, but the magnetic order, or a distortion too slight to be shown, breaks that symmetry.", "The remaining notes are on the crystal's structure and ground state.", "In its magnetic order, a distortion strains the crystal by up to 1.9%, which is averaged out in the structure that is given."]}, "run_times": {"this_property": ["r²SCAN single point with electric field gradients, 2 runs (8 atoms, spin-polarised): 70 s (1,936 k-points) and 1.7 min (3,920 k-points) on 16 vCPUs (AMD EPYC).", "r²SCAN single point (8 atoms, 864 k-points, spin-polarised): 2.4 min on 4 vCPUs (AMD EPYC).", "Together these used 55 vCPU-minutes."]}}